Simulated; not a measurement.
{"material": "amorphous SiO₂/largely crystalline HfO₂ with an oxide layer of 75% Gd and 25% Zr", "family": "dipole layers between amorphous silica and largely crystalline hafnia", "design": {"dopant": "Zr", "codopant": "Gd", "share": 75}, "added_cations_1e14_per_cm2": {"Gd": 5.44, "Zr": 1.81}, "method": "Learned potentials made this structure. NEP89 quenched the two films, and PET-MAD relaxed them, and then, with every mass set to 25 u, melted the middle of the stack at 5000 K, held it at 3200 K for 4.5 ps, cooled it to 1400 K in 9 ps and then to 100 K, and relaxed it. r²SCAN in VASP at 420 eV (PAW, Γ point, dipole correction) then relaxed it for up to 12 steps, towards 0.12 eV/Å. Atoms tagged 0 stayed where the potentials put them, and those tagged 2 moved as one body. A threshold shift is the vacuum step of a blank, which is the same stack with a layer of HfO₂, less this stack's. The learned potential is poor for open 4f shells, so it melted Y in place of Gd, and only the DFT relaxation tells the two apart. There Gd is trivalent, with its 4f electrons held in the core, so their levels are left out of the gap. Our DFT code has no PAW file of Eu, Gd or Yb with 4f in the core, so VASP calculated these cells. The undoped ones are our DFT code's.", "check_against_measurements": "This method missed its check: for six elements, differences between mean shifts were 0.32 V off, where 0.25 was allowed and predicting no change gives 0.44. That supports a large change's direction, and not its size. The other quantities are unchecked. Measured with Gd alone, in other stacks: about −0.35 V from a cap of unknown dose, though +0.11 V without the gate's silicon overlayer (Caraveo-Frescas et al., Applied Physics Letters, 2012). No measured shift was compared for Zr.", "limits": "There is no silicon channel, gate metal or fixed charge, and the layer was put at the interface by hand. The potentials have no explicit long-range electrostatics. PET-MAD's energies favour large dipoles more than r²SCAN's do, so it probably exaggerates differences between layers. The slab's free faces can set its gap. The melt's height is fixed by an assumed volume for each oxide, which the added thickness mostly repeats.", "note": "This is one small glass. Its step scatters from glass to glass by 0.6 to 1.2 V, depending on the layer, so only the mean of many is a prediction. A state's shares are of its weight inside VASP's PAW spheres, and another division would give other shares.", "zero_of_the_shifts": "The blank only adds HfO₂ to HfO₂, which should shift nothing, yet its vacuum step lies 0.26 ± 0.05 V from that of the stack with no layer, for an unknown cause. So the zero of these shifts is unsure by about that much, and those from the blank were mostly more negative than the measured ones. This layer's mean shift is negative from the blank and positive from the stack with no layer, so the calculation doesn't show which way it moves a threshold.", "threshold_shift_of_all_cells_V": {"mean": -0.244, "standard_error": 0.07, "cells": 128, "mean_from_the_stack_with_no_layer": 0.021}, "r2SCAN": {"vacuum_step_hafnia_less_silica_eV": -1.123, "slab_gap_eV": 3.9, "highest_filled_state_shares": {"O": 0.85, "Si": 0.0, "Hf": 0.01, "Zr": 0.0, "Gd": 0.14}, "lowest_empty_state_shares": {"O": 0.21, "Si": 0.0, "Hf": 0.77, "Zr": 0.01, "Gd": 0.01}, "threshold_shift_V": -0.436, "largest_force_left_eV_per_angstrom": 0.114, "dopants": {"Gd": {"effective_coordination_number": 4.6, "oxygen_bond_angstrom": 2.253, "share_of_its_oxygens_on_Si": 0.44, "share_of_its_oxygens_on_Hf": 0.48}, "Zr": {"effective_coordination_number": 4.75, "oxygen_bond_angstrom": 2.044, "share_of_its_oxygens_on_Si": 0.22, "share_of_its_oxygens_on_Hf": 0.56}}, "Si_O_Si_bridges": 43, "oxygens_on_one_Si": 10, "O_O_bonds": 0}, "structure_from_the_learned_potentials": {"cell_angstrom": [10.5, 10.5, 29.0], "elements": "O O Si O O O O Si Si O O Si O O O Si O O Si Si Si O O Si O O O Si O O Si Si O O O O O Si Si O O O Si Si O O Si O O Si O O O O O O O O O Si O Si Si O O O O Si Si O O Si O Hf O Hf O Hf Hf O O Hf Hf O O O O Hf O O O O O O O Hf O Hf O Hf O Hf O O Hf O O Hf O O O Hf O Hf O O O O O Hf O O O Hf O O O O Hf Hf O Hf Hf Hf O O O Hf O O O O O Hf Zr O Gd O O O Gd O O Zr O Gd O O Gd O Gd Gd O O O", "tags": "011101000101001110010010000011001100010010101110111010100001101011110111112211121121222211222112111112122111222222221111121112121221121222211222111111111111111111111", "positions_angstrom": [[2.293, 9.936, 7.027], [7.911, 0.883, 9.849], [4.411, 0.03, 11.619], [0.475, 5.728, 12.146], [10.026, 10.475, 7.232], [0.322, 6.514, 9.654], [7.614, 9.796, 5.924], [3.198, 8.731, 6.433], [0.568, 2.601, 8.5], [1.139, 3.877, 17.896], [9.346, 1.275, 5.136], [0.457, 1.073, 12.619], [1.461, 1.271, 8.508], [9.196, 4.045, 5.267], [5.292, 5.211, 10.612], [6.231, 6.174, 9.647], [4.779, 9.599, 12.876], [6.15, 9.936, 8.079], [1.002, 10.329, 7.927], [4.805, 5.152, 12.208], [3.392, 6.002, 7.309], [3.493, 7.612, 7.586], [4.256, 6.553, 12.738], [0.441, 7.893, 5.633], [5.853, 1.203, 6.118], [0.282, 7.858, 7.274], [1.754, 5.787, 7.376], [6.083, 5.442, 6.575], [8.529, 8.844, 10.739], [5.582, 0.223, 10.562], [0.398, 6.431, 8.085], [9.341, 2.633, 6.056], [7.782, 6.076, 10.269], [3.371, 2.964, 10.288], [2.081, 8.043, 5.361], [0.166, 2.857, 6.958], [4.703, 9.292, 5.951], [2.866, 4.272, 9.483], [6.062, 10.117, 6.463], [10.09, 9.16, 5.052], [4.101, 1.499, 12.326], [6.029, 2.026, 8.578], [3.081, 2.661, 11.847], [9.2, 10.286, 5.827], [0.998, 9.425, 9.298], [1.411, 3.867, 8.972], [1.666, 9.379, 10.762], [9.614, 5.577, 7.489], [9.506, 1.327, 11.9], [5.652, 9.963, 14.284], [9.854, 2.509, 9.528], [6.267, 6.156, 8.018], [3.634, 3.99, 12.622], [4.55, 5.86, 6.108], [0.807, 10.144, 11.895], [10.116, 6.56, 5.121], [7.469, 5.895, 5.802], [5.995, 3.833, 6.579], [8.076, 2.392, 7.036], [6.436, 0.586, 9.256], [3.129, 10.054, 10.778], [9.087, 5.544, 5.912], [8.745, 2.061, 10.613], [3.85, 4.76, 8.279], [1.797, 7.865, 11.305], [1.567, 2.23, 12.249], [6.061, 7.72, 10.173], [1.298, 6.384, 10.935], [6.465, 2.39, 7.061], [6.018, 4.554, 13.113], [2.594, 5.509, 10.502], [7.534, 7.644, 10.952], [6.376, 4.828, 20.2], [9.447, 8.482, 18.633], [4.698, 0.569, 21.939], [8.19, 1.831, 23.518], [10.185, 1.707, 19.764], [1.337, 6.33, 19.824], [1.099, 3.15, 19.706], [6.436, 2.982, 23.947], [4.482, 4.615, 18.106], [0.274, 6.413, 14.034], [9.936, 4.416, 22.416], [10.128, 4.642, 20.329], [4.698, 5.819, 21.934], [9.943, 0.54, 23.892], [1.187, 0.574, 21.934], [4.692, 7.078, 23.515], [9.264, 5.114, 14.384], [10.125, 8.578, 16.706], [9.946, 8.232, 23.945], [8.194, 8.547, 22.132], [4.695, 8.546, 22.126], [4.644, 10.044, 18.26], [6.779, 2.054, 19.448], [4.691, 1.831, 23.518], [6.515, 10.139, 20.318], [3.554, 8.417, 18.736], [4.886, 0.732, 14.992], [4.526, 5.76, 19.802], [3.09, 9.858, 20.259], [1.188, 1.832, 23.517], [10.141, 6.469, 18.598], [1.187, 3.298, 22.125], [1.189, 7.082, 23.512], [6.331, 3.282, 16.121], [7.543, 7.271, 12.518], [6.144, 3.44, 18.02], [6.447, 0.541, 23.89], [4.69, 3.293, 22.123], [2.94, 5.789, 23.877], [9.943, 9.668, 22.418], [8.186, 5.824, 21.935], [2.939, 4.412, 22.413], [8.188, 3.297, 22.127], [1.182, 5.822, 21.932], [2.489, 1.772, 19.824], [2.624, 4.62, 20.247], [2.977, 8.736, 16.767], [1.344, 7.596, 16.721], [1.192, 8.462, 18.941], [2.94, 8.229, 23.943], [8.62, 10.3, 18.082], [4.882, 0.79, 19.754], [3.905, 5.644, 15.482], [6.441, 5.789, 23.891], [5.132, 7.283, 18.822], [6.44, 8.231, 23.948], [1.233, 0.12, 19.634], [6.446, 9.664, 22.421], [8.198, 0.574, 21.936], [8.235, 0.75, 19.791], [8.305, 5.634, 19.692], [6.439, 4.416, 22.418], [7.942, 4.582, 18.057], [9.938, 2.983, 23.945], [2.94, 0.54, 23.885], [8.192, 7.079, 23.519], [2.939, 2.98, 23.943], [2.46, 6.392, 18.051], [9.849, 8.031, 13.921], [1.192, 8.548, 22.121], [9.937, 5.79, 23.887], [2.943, 9.664, 22.418], [2.82, 4.567, 16.81], [7.993, 3.298, 11.247], [5.024, 2.965, 14.551], [9.87, 9.693, 20.292], [4.619, 2.027, 18.168], [1.354, 0.451, 17.644], [8.807, 9.454, 12.812], [0.957, 5.67, 15.928], [9.433, 2.379, 16.48], [3.927, 7.348, 14.535], [3.215, 2.87, 15.824], [9.592, 4.373, 16.556], [7.912, 7.485, 19.331], [3.053, 7.18, 20.391], [10.037, 0.464, 16.288], [7.169, 10.301, 13.928], [8.076, 5.044, 12.492], [3.493, 0.741, 16.763], [0.141, 0.695, 14.131], [5.357, 8.607, 15.112], [1.938, 7.619, 14.662]]}, "structure_after_r2SCAN": {"cell_angstrom": [10.5, 10.5, 29.0], "elements": "O O Si O O O O Si Si O O Si O O O Si O O Si Si Si O O Si O O O Si O O Si Si O O O O O Si Si O O O Si Si O O Si O O Si O O O O O O O O O Si O Si Si O O O O Si Si O O Si O Hf O Hf O Hf Hf O O Hf Hf O O O O Hf O O O O O O O Hf O Hf O Hf O Hf O O Hf O O Hf O O O Hf O Hf O O O O O Hf O O O Hf O O O O Hf Hf O Hf Hf Hf O O O Hf O O O O O Hf Zr O Gd O O O Gd O O Zr O Gd O O Gd O Gd Gd O O O", "tags": "011101000101001110010010000011001100010010101110111010100001101011110111112211121121222211222112111112122111222222221111121112121221121222211222111111111111111111111", "positions_angstrom": [[2.293, 9.936, 7.027], [7.947, 0.881, 9.836], [4.5, -0.037, 11.624], [0.521, 5.676, 12.141], [10.026, 10.475, 7.232], [0.345, 6.485, 9.653], [7.614, 9.796, 5.924], [3.198, 8.731, 6.433], [0.568, 2.601, 8.5], [1.542, 3.952, 17.936], [9.346, 1.275, 5.136], [0.587, 1.12, 12.57], [1.461, 1.271, 8.508], [9.196, 4.045, 5.267], [5.401, 5.194, 10.563], [6.346, 6.175, 9.64], [4.909, 9.562, 12.899], [6.15, 9.936, 8.079], [1.002, 10.329, 7.927], [4.993, 5.151, 12.172], [3.392, 6.002, 7.309], [3.493, 7.612, 7.586], [4.421, 6.56, 12.663], [0.441, 7.893, 5.633], [5.853, 1.203, 6.118], [0.282, 7.858, 7.274], [1.754, 5.787, 7.376], [6.083, 5.442, 6.575], [8.762, 8.792, 10.658], [5.662, 0.203, 10.574], [0.398, 6.431, 8.085], [9.341, 2.633, 6.056], [7.913, 6.051, 10.221], [3.463, 2.954, 10.267], [2.081, 8.043, 5.361], [0.166, 2.857, 6.958], [4.703, 9.292, 5.951], [2.898, 4.248, 9.487], [6.062, 10.117, 6.463], [10.09, 9.16, 5.052], [4.149, 1.426, 12.304], [6.029, 2.026, 8.578], [3.221, 2.659, 11.834], [9.2, 10.286, 5.827], [1.065, 9.419, 9.3], [1.443, 3.84, 8.985], [1.757, 9.344, 10.75], [9.614, 5.577, 7.489], [9.651, 1.304, 11.817], [5.901, 9.961, 14.228], [9.836, 2.549, 9.495], [6.267, 6.156, 8.018], [3.847, 3.968, 12.588], [4.55, 5.86, 6.108], [0.978, 10.174, 11.896], [10.116, 6.56, 5.121], [7.469, 5.895, 5.802], [5.995, 3.833, 6.579], [8.076, 2.392, 7.036], [6.466, 0.587, 9.251], [3.262, 9.911, 10.765], [9.087, 5.544, 5.912], [8.789, 2.046, 10.612], [3.85, 4.76, 8.279], [1.786, 7.832, 11.321], [1.681, 2.295, 12.221], [6.226, 7.722, 10.183], [1.327, 6.345, 10.923], [6.465, 2.39, 7.061], [6.234, 4.622, 13.075], [2.636, 5.488, 10.506], [7.731, 7.625, 10.894], [6.776, 4.917, 20.214], [9.852, 8.544, 18.639], [5.108, 0.684, 21.916], [8.6, 1.946, 23.495], [10.593, 1.775, 19.78], [1.734, 6.385, 19.804], [1.503, 3.208, 19.734], [6.846, 3.097, 23.924], [4.883, 4.671, 18.096], [0.593, 6.386, 14.048], [10.347, 4.532, 22.393], [10.526, 4.716, 20.318], [5.108, 5.934, 21.91], [10.354, 0.656, 23.869], [1.597, 0.69, 21.912], [5.102, 7.194, 23.492], [9.596, 5.111, 14.441], [10.509, 8.606, 16.715], [10.356, 8.347, 23.922], [8.604, 8.662, 22.109], [5.105, 8.661, 22.104], [5.024, 10.087, 18.267], [7.228, 2.134, 19.399], [5.101, 1.946, 23.495], [6.929, 10.24, 20.313], [3.934, 8.47, 18.719], [5.184, 0.743, 14.954], [4.932, 5.822, 19.788], [3.483, 9.928, 20.246], [1.598, 1.947, 23.494], [10.53, 6.517, 18.584], [1.597, 3.414, 22.102], [1.6, 7.197, 23.489], [6.702, 3.308, 16.095], [7.775, 7.286, 12.477], [6.54, 3.494, 17.99], [6.857, 0.656, 23.867], [5.1, 3.408, 22.1], [3.35, 5.904, 23.854], [10.353, 9.784, 22.396], [8.596, 5.94, 21.912], [3.349, 4.527, 22.39], [8.598, 3.413, 22.104], [1.592, 5.937, 21.909], [2.877, 1.828, 19.76], [3.034, 4.692, 20.238], [3.321, 8.805, 16.755], [1.717, 7.638, 16.7], [1.568, 8.508, 18.949], [3.351, 8.344, 23.92], [8.988, 10.327, 18.1], [5.305, 0.843, 19.734], [4.244, 5.666, 15.414], [6.851, 5.904, 23.868], [5.504, 7.331, 18.779], [6.851, 8.346, 23.926], [1.622, 0.182, 19.636], [6.856, 9.78, 22.398], [8.608, 0.689, 21.913], [8.653, 0.833, 19.78], [8.699, 5.709, 19.698], [6.849, 4.531, 22.394], [8.272, 4.698, 18.059], [10.348, 3.098, 23.922], [3.351, 0.655, 23.862], [8.602, 7.194, 23.496], [3.35, 3.096, 23.92], [2.836, 6.461, 18.023], [10.106, 7.954, 13.969], [1.603, 8.664, 22.098], [10.347, 5.906, 23.864], [3.354, 9.78, 22.395], [3.202, 4.634, 16.82], [8.068, 3.263, 11.32], [5.344, 3.001, 14.542], [10.268, 9.772, 20.282], [5.047, 2.075, 18.168], [1.68, 0.487, 17.66], [9.079, 9.377, 12.777], [1.346, 5.704, 15.918], [9.719, 2.41, 16.661], [4.235, 7.378, 14.469], [3.551, 2.92, 15.845], [9.967, 4.431, 16.619], [8.339, 7.56, 19.382], [3.45, 7.239, 20.347], [10.346, 0.499, 16.292], [7.382, 10.3, 13.756], [8.368, 5.062, 12.531], [3.831, 0.787, 16.785], [0.285, 0.763, 14.087], [5.705, 8.595, 15.069], [2.249, 7.648, 14.636]]}, "run_times": ["melt and quench of 2 cells with the learned potential PET-MAD, 64 runs (165 atoms): 2,067 to 12,737 s each on 4 vCPUs (AMD EPYC, Intel Xeon).", "r²SCAN relaxation in VASP, 128 runs (165 atoms): 1,001 to 4,158 s each on 16 vCPUs (AMD EPYC, Intel Xeon).", "HSE06 single point in VASP, 4 runs (165 atoms): 1,374 to 1,859 s each on 16 vCPUs (AMD EPYC, Intel Xeon)."]}